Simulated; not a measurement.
{"formula": "Li2TlCrBr6", "space_group": "R3", "property": "relaxed structure and formation energy", "method": {"name": "r²SCAN+U+rVV10 (U = 1 eV on Cr)", "program": "our DFT code", "known_error": "On oxides and halides with a U in our tests, it missed measured formation enthalpies by 0.03 eV per atom and volumes by 2% on average. Its competing phases and elements may have used any of our builds. Put on one zero, their energies agreed within 0.13 meV per atom in nine of ten, but about one magnetic run in fifty ended in another state."}, "notes": ["DFT took every step of the relaxation. No distortion of lower symmetry was looked for, except any that an order of spins or orbitals brings, so the crystal may be unstable against one.", "The values with spin–orbit coupling rest on a further run, with no atom moved and the spins started along c. All the others leave it out. In our tests on six compounds, our DFT code and VASP differed by 0.01 eV per atom on average in the coupling's effect on the formation energy.", "The hull is built from a list of measured and predicted phases of these elements, in the same method. Most of those were relaxed by a learned potential and then loosely by DFT, which in a few left the potential's cell as it was.", "The energies of the metals with a U, and of O₂, F₂ and Cl₂, each have a shift that is fitted to measured formation enthalpies.", "A label such as Li1 counts that element's sites, in the structure's order.", "The formation energy is relative to bcc Li, hcp Tl, Cr's fitted energy and solid Br₂.", "Our list of phases has no other structure of this formula, so none was compared.", "In our tests on five chlorides and bromides, the gap in r²SCAN with a U was up to 1.5 eV too narrow.", "r²SCAN+U+rVV10 can choose the wrong magnetic order, or give one to a crystal that really has none."], "caution": "Some of these results are doubtful; see the notes after them.", "values": {"formation_energy_eV_per_atom": -1.22, "energy_above_hull_meV_per_atom": 69, "band_gap_eV": 1.54, "gap_is_direct": false, "least_direct_gap_eV": 1.69, "density_g_per_cm3": 4.7, "volume_Å3_per_atom": 26.51, "magnetic_order": "ferromagnetic", "kind_of_order_is_decided_in_this_method": false, "net_moment_μB_per_formula_unit": 3.0, "formation_energy_with_spin_orbit_eV_per_atom": -1.201, "band_gap_with_spin_orbit_eV": 1.5, "dimensions_of_bonding": 3, "is_polar": true, "nearest_neighbours_Å": {"Cr–Br": 2.51, "Li–Br": 2.66, "Tl–Br": 3.11}, "neighbours": {"Li1": "6 Br (3 at 2.66 and 3 at 2.83 Å) [LiBr₆ octahedron, angles 77 to 98°]", "Li2": "6 Br (3 at 2.69 and 3 at 2.91 Å) [LiBr₆ octahedron, angles 73 to 104°]", "Tl": "6 Br (3 at 3.11 and 3 at 3.34 Å) [TlBr₆ octahedron, angles 80 to 105°]", "Cr": "6 Br (3 at 2.51 and 3 at 2.55 Å) [CrBr₆ octahedron, angles 85 to 96°]", "Br1": "1 Cr at 2.51 Å, 2 Li at 2.66 and 2.91 Å and 1 Tl at 3.11 Å", "Br2": "1 Cr at 2.55 Å, 2 Li at 2.69 and 2.83 Å and 1 Tl at 3.34 Å"}, "shortest_distances_of_other_pairs_Å": {"Li–Tl": 3.64, "Li–Cr": 3.66}, "lowest_mixture_of_other_formulas": [{"formula": "Tl3Cr2Br9", "space_group": "P6_3/m", "share_of_atoms": 0.467, "formation_energy_eV_per_atom": -0.99, "structure_is_by_analogy": true}, {"formula": "LiBr", "space_group": "Fm-3m", "share_of_atoms": 0.4, "formation_energy_eV_per_atom": -1.736, "structure_is_from": "the Materials Project"}, {"formula": "CrBr3", "space_group": "R-3", "share_of_atoms": 0.133, "formation_energy_eV_per_atom": -0.996, "structure_is_from": "the Materials Project"}], "energy_above_that_mixture_meV_per_atom": 69, "lower_form_from_a_second_start": {"space_group": "R-3", "cell": {"a": 6.6, "c": 22.683}, "sites": [["Li", "6c", 0, 0, 0.1683], ["Tl", "3a", 0, 0, 0], ["Cr", "3b", 0, 0, 0.5], ["Br", "18f", 0.0077, 0.3158, 0.4356]]}}, "structure": {"cell": {"a": 6.901, "c": 19.283}, "sites": [["Li", "3a", 0, 0, 0], ["Li", "3a", 0, 0, 0.4771], ["Tl", "3a", 0, 0, 0.1888], ["Cr", "3a", 0, 0, 0.6668], ["Br", "9b", 0.0163, 0.5965, 0.254], ["Br", "9b", 0.0318, 0.349, 0.4057]], "relaxed_in": "r²SCAN+U+rVV10 (U = 1 eV on Cr)", "before_relaxation": {"source": "a calculated one from the Alexandria database", "space_group": "R3", "cell": {"a": 7.011, "c": 19.679}, "sites": [["Li", "3a", 0, 0, 0], ["Li", "3a", 0, 0, 0.4762], ["Tl", "3a", 0, 0, 0.1897], ["Cr", "3a", 0, 0, 0.6701], ["Br", "9b", 0.0219, 0.6037, 0.2586], ["Br", "9b", 0.0345, 0.3538, 0.408]]}}, "notes_on_the_results": {"notes": ["The lowest orders that were compared lie within 1 meV per magnetic atom of each other, so in this method the crystal would order only below about 10 K, if at all, unless other pairs of spins couple more strongly.", "Through its 6 Br, Li1 shares a face with 1 Tl, edges with 3 Cr, and corners with 6 Li (Li–Br–Li 123 to 152°) and 3 Tl. Through its 6 Br, Li2 shares a face with 1 Cr, edges with 3 Tl, and corners with 6 Li (Li–Br–Li 123 to 152°) and 3 Cr. Through its 6 Br, Tl shares a face with 1 Li, edges with 3 Li, and corners with 3 Li and 6 Cr. Through its 6 Br, Cr shares a face with 1 Li, edges with 3 Li, and corners with 3 Li and 6 Tl.", "Started from a learned potential's guess instead, DFT relaxes the crystal into another form, with space group R-3 and 28.52 Å³ per atom, which is 35 meV per atom lower, and which the energy above the hull doesn't count. That form is ferromagnetic, with moments of up to 2.92 μB within atomic spheres.", "Neighbours in that form: Li has 6 Br (3 at 2.65 and 3 at 2.75 Å) [LiBr₆ octahedron, angles 83 to 94°]. Tl has 6 Br at 3.27 Å [TlBr₆ octahedron, angles 75 to 105°]. Cr has 6 Br at 2.53 Å [CrBr₆ octahedron]. Br has 1 Cr at 2.53 Å, 2 Li at 2.65 and 2.75 Å and 1 Tl at 3.27 Å. The shortest Li–Cr distance is 3.81 Å, Li–Li 3.81 Å and Li–Tl 3.82 Å.", "The other values and the later notes are of the crystal, and not of that form.", "The magnetic order is undecided, since the lowest states are too close to rank with confidence.", "The gap depends on the order: in r²SCAN+U+rVV10 and on the same k-points, another state, with opposed spins and no net moment, has a gap that is 0.07 eV wider.", "Occupations of the d shells' natural orbitals, out of 1 for each spin, with U = 1 eV on Cr: Cr, majority 0.99 × 3, 0.43 × 2 and minority 0.25 × 2, 0.07 × 3.", "The band gap is indirect, from a point near k = (0.12, 0.13, 0.5) to the zone-boundary point k = (0.5, 0, 0.5). Both edges of the gap belong to the majority spin. The least direct gap within one spin lies at a point near k = (0.33, 0.03, 0.52). Here k is in the reciprocal axes of the conventional cell."]}, "run_times": {"relaxation_and_ground_state": ["The learned potential PET-OMat, first guess at the structure, which DFT may not use (10 atoms): 13 s on 4 vCPUs (AMD EPYC).", "Our DFT code, r²SCAN+U+rVV10 single point, 8 runs (10 atoms): from 11 s (36 k-points, light settings) to 41 s (50 k-points, spin-polarised) on 4 vCPUs (Intel Xeon), summing to 3.0 min.", "Our DFT code, r²SCAN+U+rVV10 single point, 6 runs (20 atoms, spin-polarised, light settings): from 6 s (25 k-points) to 41 s (32 k-points) on 16 vCPUs, summing to 1.8 min.", "Our DFT code, r²SCAN+U+rVV10 relaxation, 9 runs (spin-polarised): from 12 s (10 atoms, 25 k-points, 5 steps) to 41 s (20 atoms, 100 k-points, 2 steps) on 16 vCPUs, summing to 3.1 min.", "Our DFT code, r²SCAN+U+rVV10 single point (10 atoms, 50 k-points, light settings): 27 s on 4 vCPUs (Intel Xeon).", "Our DFT code, r²SCAN+U+rVV10 single point with band energies, 3 runs (10 atoms, 200 k-points, spin-polarised): from 14 s (bands at 15 k-points) to 27 s (bands at 42 k-points) on 16 vCPUs (Intel Xeon), summing to 63 s.", "Our DFT code, r²SCAN+U+rVV10 single point with band energies (10 atoms, 25 k-points, bands at 17 k-points, spin-polarised): 21 s on 4 vCPUs (Intel Xeon).", "Our DFT code, r²SCAN+U+rVV10+SOC single point with band energies (10 atoms, 25 k-points, bands at 17 k-points): 15 s on 16 vCPUs (Intel Xeon).", "Together these used 1.9 vCPU-hours."]}}